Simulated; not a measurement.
{"formula": "Sr8RhZn2", "space_group": "C2/m", "property": "orbital make-up of the electronic states", "method": {"name": "r²SCAN+rVV10, with Löwdin's projections of the states", "program": "our DFT code", "known_error": "In our tests on 61 crystals, our DFT code and VASP agreed within 0.05 eV on a centre and 1 point on a share nine times in ten, but another choice of orbitals often changes a share by 10 to 60% of itself, and typically moves a centre by 0.1 eV, or by 0.3 for an early metal's d and 0.7 for a metal's p."}, "notes": ["Our DFT code projects the states on free atoms' orbitals, made orthogonal by Löwdin's method, and our own script averages over energy, so counts and shares are approximate.", "A shell's centre is the mean energy of the middle 80% of its filled states, over all its element's atoms, and its marks are the means around their 10% and 90% points. Its count includes its share of the bonds, so a formally empty shell has one too.", "In our tests against measurement (in arXiv:1505.05245 and arXiv:2007.11150), r²SCAN put the d states of Zn and Cd 1.6 to 3.2 eV too high.", "Energies are from the Fermi level, and states are counted down to −12 eV, or −17 for Zn 3d. A shell may have gaps between its marks, so its centre is a mean and needn't be a level. Weight in a distant band can pull a mark far out, and the centre too.", "Densities of states are of both spins, and are converged to about 5%, except beside narrow peaks and in dips. Those at the Fermi level are averaged over about 0.1 eV, so beside a steep edge they take in its tail.", "The rest of the states lies in shells that aren't named, such as most elements' outer s, or in no orbital, as between the atoms. Most metals' empty p shells aren't projected on, so their neighbours' counts and shares take in part of that weight.", "The empty d shell of Sr is projected on for the shares, and not for the counts.", "The d shell of Sr is wide enough to take in part of the neighbours' states, so its weight at the Fermi level can be too high."], "values": {"filled_shells": {"Rh 4d": {"electrons_per_atom": 9.2, "centre_eV": -1.9, "lower_mark_eV": -2.1, "upper_mark_eV": -1.6}, "Zn 3d": {"electrons_per_atom": 10.0, "centre_eV": -7.43, "lower_mark_eV": -7.6, "upper_mark_eV": -7.2}}, "states_at_the_fermi_level_per_eV_per_atom": 0.62, "mean_states_per_eV_per_atom_in_ranges_from_the_fermi_level": {"−1.5 to 0 eV": 0.64, "−0.3 to 0 eV": 0.66, "0 to 0.3 eV": 0.89, "0 to 1.5 eV": 1.03}, "shares_at_the_fermi_level_percent": {"Sr 4d": 69, "Rh 4d": 2, "the rest": 30}, "states_at_the_fermi_level_per_eV_per_atom_of_its_element": {"Sr 4d": 0.58, "Rh 4d": 0.1, "Zn 3d": 0.003}}, "structure": {"cell": {"a": 14.615, "b": 8.083, "c": 8.059, "beta": 90.89}, "sites": [["Sr", "4i", 0.1965, 0, 0.1096], ["Sr", "4i", 0.2948, 0, 0.6036], ["Sr", "8j", 0.0426, 0.2484, 0.7576], ["Rh", "2a", 0, 0, 0], ["Zn", "4i", 0.0871, 0, 0.4524]], "relaxed_in": "r²SCAN+rVV10", "starting_structure": "a calculated one from the Alexandria database"}, "ground_state": {"method": "r²SCAN+rVV10", "program": "our DFT code", "energy_above_hull_meV_per_atom": null, "magnetic_order": "antiferromagnetic", "kind_of_order_is_decided_in_this_method": false}, "notes_on_the_results": {"notes": ["Within 1.5 eV of the Fermi level the density of states, per eV and atom and averaged over about 0.1 eV, is highest (1.32) at the upper end of that range. Within 1.5 eV of the Fermi level it is lowest (0.53) at −1.25 eV.", "The remaining notes are on the crystal's structure and ground state.", "The magnetic order is undecided, since the lowest states are too close to rank with confidence. The spin density's absolute value adds up to 3.17 μB per formula unit, and the moments within atomic spheres, without their signs, to 0.18. Before it's relaxed, this state lies 6.9 meV per atom below the one without spin. DFT often gives a metal weak moments that the real one lacks, so this one's may not be real.", "The lowest ferrimagnetic state lies 1.2 meV per atom above this one, with the full k-points and before either is relaxed.", "The energy above the hull has no value, since the competing phases weren't searched for spins that no one atom holds, which could lower them too. The crystal's state without spin lies at least 90 meV per atom above the hull, by our list of measured and predicted phases in the same method, and perhaps much more."]}, "run_times": {"this_property": ["Our DFT code, r²SCAN+rVV10 single point with density of states, 2 runs (22 atoms, 75 k-points, 400-point k-mesh for the density of states, spin-polarised): 19 to 23 min each on 16 vCPUs (Intel Xeon).", "Our DFT code, r²SCAN+rVV10 single point with density of states, 2 runs (22 atoms, 75 k-points, 400-point k-mesh for the density of states, spin-polarised): 16 to 18 min each on 32 vCPUs (Intel Xeon).", "Together these used 29 vCPU-hours.", "Of these, the runs added for the analysis of the shells (methods run: r²SCAN+rVV10) used 14 vCPU-hours.", "Of these, the runs added for the analysis of the Fermi level (methods run: r²SCAN+rVV10) used 16 vCPU-hours.", "A calculation may also rest on runs that weren't added for it."]}}